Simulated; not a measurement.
{"formula": "SrCaLa2Co", "space_group": "P4/mmm", "property": "electric field gradients and quadrupole couplings", "method": {"name": "r²SCAN", "program": "dft", "known_error": "In our tests on 74 crystals, 83 quadrupole couplings of various elements lay typically 10% from the measured ones, and within 25% four times in five, though small ones can be far off."}, "notes": ["The gradients are for atoms at rest. Vzz is the tensor's principal value of largest size. A coupling is the size of eQVzz/h, for the isotope's tabulated quadrupole moment Q (Stone, IAEA, INDC(NDS)-0833, 2021).", "The remaining notes are on the crystal's structure and ground state.", "r²SCAN puts the magnetic metals Cr, Fe and Co too low in energy beside many of their compounds, so one that has been made can seem unstable, most of all where that element is among its competing phases."], "caution": "Some of these results are doubtful; see the notes after them.", "structure": {"cell": {"a": 5.436, "c": 6.02}, "sites": [["Sr", "1a", 0, 0, 0], ["Ca", "1c", 0.5, 0.5, 0], ["La", "2e", 0, 0.5, 0.5], ["Co", "1d", 0.5, 0.5, 0.5]], "relaxed_in": "r²SCAN", "starting_structure": "a calculated one from the Alexandria database"}, "values": {"sites": {"Sr": {"Vzz_1e21_V_per_m2": -0.58, "asymmetry": 0.0, "isotope": "87Sr", "quadrupole_coupling_size_MHz": 4.29, "highest_NQR_line_MHz": 0.715}, "Ca": {"Vzz_1e21_V_per_m2": -5.58, "asymmetry": 0.0, "isotope": "43Ca", "quadrupole_coupling_size_MHz": 5.5, "highest_NQR_line_MHz": 1.18}, "La": {"Vzz_1e21_V_per_m2": -3.7, "asymmetry": 0.06, "isotope": "139La", "quadrupole_coupling_size_MHz": 18.4, "highest_NQR_line_MHz": 3.95}, "Co": {"Vzz_1e21_V_per_m2": -8.65, "asymmetry": 0.0, "Vzz_axis": "along c (towards a neighbouring Ca)", "isotope": "59Co", "quadrupole_coupling_size_MHz": 87.9, "highest_NQR_line_MHz": 18.8}}}, "ground_state": {"method": "r²SCAN", "program": "dft", "energy_above_hull_meV_per_atom": 93, "magnetic_order": "none"}, "notes_on_the_results": {"notes": ["By Löwdin's projections, Co's d orbitals hold 8.01 electrons, and dxy + dx²−y² − (dxz + dyz)/2 − dz² is −0.07, with z along the axis of Vzz. These counts move charge from anions to cations, so they compare only between sites with like neighbours, and to about 0.03 electron. A positive imbalance makes Vzz more positive, but uneven p orbitals, which aren't counted, often outweigh it.", "At Sr, Ca and La, a coarser mesh of k-points may change the gradient by up to a quarter, or by 0.04 × 10²¹ V/m² where it is small."]}, "run_times": {"this_property": ["r²SCAN single point with electric field gradients, 2 runs (5 atoms): 23 s (1,008 k-points) and 38 s (2,178 k-points) on 4 vCPUs (AMD EPYC).", "r²SCAN single point (5 atoms, 490 k-points): 18 s on 4 vCPUs (AMD EPYC).", "Together these used 5.3 vCPU-minutes."]}}